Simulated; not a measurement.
{"material": "amorphous Si₅₉B₂₉Al₇Ba₅ oxide", "family": "silicate glasses and oxynitrides", "design": {"base": "Si", "second": "B", "second_percent": 29, "third": "Al", "third_percent": 7, "fourth": "Ba", "fourth_percent": 5, "nitrogen": 0}, "nominal_atomic_percent": {"Al": 2.53, "B": 10.47, "Ba": 1.81, "O": 63.9, "Si": 21.3}, "method": "One cell of this glass, which learned potentials quenched from the melt and DFT then relaxed. One cell's values scatter about the glass's. Springs kept the hot anions from pairing. So fast a quench leaves more disorder than a real glass has, and the composition may really crystallise or unmix. VASP then calculated the cells in r²SCAN+rVV10 at one k-point, without spin. A learned potential proposes how the ions follow a strain or a field, and directions in which it slides are pinned. That can leave one cell's modulus a fifth too high. The moduli are Voigt's averages, an upper bound. Neighbours are counted within 1.32 times the cation's usual distance to its three nearest anions, and their means are over the cations. The mean bond length averages each kind of bond's median. The formation energy is from the elements' crystals and molecules, with no correction. The electrons' responses are plain r²SCAN's. The spectrum is of independent electrons on a finer mesh, with the empty bands raised by HSE06's shift. Tauc's line is fitted where α is 30,000 to 200,000 per cm, and no gap is given where it ends well below the cells' lowest transitions. The index is at 633 nm, from ε∞ in a finite field, with that spectrum's dispersion.", "check_against_measurements": {"summary": "Against measurements on dense films and bulk glasses of oxides and oxynitrides, this method's mean error, and its root-mean-square error in a change, were: density 1% low and 5% (45 cases); Young's modulus 18% low and 21% (29 cases); index 1% high and 3% (34 cases); dielectric constant κ 3% low and 37% (76 cases); Tauc gap 13% low and 23% (31 cases, and 1 with no value). Over amorphous materials of all sorts, they were 1% high and 2% for 50 bond lengths, and 1% high and 13% for 53 coordination numbers. No formation energy or thermal conductivity was compared.", "properties": {"density": {"bar": "met", "least_change_taken_as_resolved": "12%"}, "Young's modulus": {"bar": "missed, with an error in a change of 21% (23% among films), against a bar of 11% and 64% for predicting no change", "least_change_taken_as_resolved": "26%"}, "refractive index": {"bar": "missed, with an error in a change of 4.1% among films, against a bar of 3.5% and 19% for predicting no change", "least_change_taken_as_resolved": "7%"}, "dielectric constant κ": {"bar": "missed, with an error in a change of 37% (45% among films), against a bar of 15% and 90% for predicting no change", "least_change_taken_as_resolved": "57%"}, "Tauc gap": {"bar": "missed, with an error in a change of 23%, against a bar of 9% and 39% for predicting no change", "least_change_taken_as_resolved": "26%"}, "mean bond length": {"bar": "missed, with an error in a change of 2.7% among films, against a bar of 2% and 22% for predicting no change", "least_change_taken_as_resolved": "4%"}, "mean coordination number": {"bar": "missed, with an error in a change of 13% (15% among films), against a bar of 10% and 69% for predicting no change", "least_change_taken_as_resolved": "17%"}}}, "atoms_in_the_cell": {"Al": 3, "B": 11, "Ba": 2, "O": 65, "Si": 21}, "density_g_per_cm3": 2.582, "youngs_modulus_gpa": 55.306, "mean_coordination": 4.0, "mean_bond_length_angstrom": 1.724, "formation_energy_ev_per_atom": -2.887, "static_dielectric_constant": 5.369, "refractive_index": 1.532, "tauc_gap_ev": 7.172, "bulk_modulus_gpa": 24.53, "shear_modulus_gpa": 24.597, "electronic_dielectric_constant": 2.321, "hse06_gap_between_levels_at_gamma_ev": 6.456, "failures": [], "structure_from_the_learned_potential": {"cubic_cell_side_angstrom": 11.076, "positions_angstrom": {"Al": [[0.624, 1.507, 1.154], [9.621, 3.172, 10.407], [3.071, 9.689, 5.024]], "B": [[9.427, 2.975, 2.861], [2.158, 7.169, 5.272], [7.983, 1.78, 1.246], [8.044, 2.675, 8.157], [6.179, 0.7, 2.477], [4.187, 9.639, 0.867], [4.785, 0.829, 8.602], [0.616, 4.348, 1.175], [7.937, 7.654, 7.0], [1.792, 7.346, 3.051], [5.344, 2.958, 2.804]], "Ba": [[10.708, 5.17, 7.629], [0.78, 0.649, 8.194]], "O": [[3.085, 10.284, 1.304], [2.854, 6.652, 2.562], [1.006, 1.934, 5.664], [7.13, 8.719, 0.676], [6.418, 8.529, 4.596], [2.658, 10.358, 6.585], [0.998, 9.385, 10.758], [11.044, 3.188, 0.667], [1.258, 6.932, 4.261], [3.202, 7.987, 5.062], [5.469, 1.467, 9.571], [8.933, 4.253, 2.746], [4.709, 10.407, 5.241], [3.681, 1.614, 5.768], [5.724, 3.686, 10.948], [9.311, 2.694, 8.702], [7.731, 1.972, 7.02], [6.822, 6.956, 7.362], [0.542, 10.85, 1.685], [7.006, 3.416, 8.689], [6.876, 0.991, 1.339], [8.492, 8.26, 2.996], [9.643, 1.131, 5.37], [4.342, 6.838, 7.908], [2.192, 10.446, 3.778], [2.381, 7.167, 0.017], [10.054, 9.896, 9.569], [10.896, 0.832, 10.781], [7.327, 6.079, 3.815], [0.042, 5.565, 1.087], [6.193, 5.932, 9.756], [8.596, 8.355, 7.985], [4.245, 3.544, 2.291], [10.629, 2.711, 3.493], [7.465, 10.248, 9.618], [11.059, 7.038, 9.977], [2.139, 1.829, 1.909], [10.097, 3.731, 5.875], [4.417, 8.335, 1.228], [1.935, 6.625, 6.518], [6.449, 3.681, 3.122], [9.009, 10.839, 7.458], [2.585, 3.784, 6.726], [3.451, 0.972, 8.292], [7.037, 5.467, 1.255], [8.315, 2.401, 0.123], [1.323, 8.445, 2.376], [5.095, 10.246, 0.034], [2.033, 8.028, 8.693], [4.491, 5.821, 0.682], [9.569, 4.931, 10.165], [4.259, 3.657, 8.77], [8.469, 7.553, 5.725], [6.256, 10.536, 3.031], [9.536, 9.699, 0.992], [5.362, 0.111, 7.566], [9.13, 7.132, 0.679], [5.743, 8.412, 9.416], [1.457, 3.002, 8.974], [2.304, 5.407, 8.7], [1.816, 4.323, 1.765], [5.356, 1.612, 3.062], [8.795, 1.874, 2.372], [7.321, 10.932, 5.415], [2.511, 3.369, 4.127]], "Si": [[5.885, 5.264, 0.135], [2.679, 3.817, 8.374], [5.782, 7.019, 8.625], [7.694, 7.589, 4.256], [10.715, 10.285, 0.027], [1.336, 7.931, 10.159], [8.567, 8.474, 1.376], [1.806, 10.015, 2.302], [8.384, 0.699, 6.284], [2.48, 2.667, 5.563], [10.597, 2.448, 5.131], [5.615, 3.073, 9.461], [2.684, 3.193, 2.529], [3.93, 0.294, 6.714], [7.43, 4.892, 2.723], [8.724, 9.828, 8.687], [10.15, 6.16, 11.02], [6.374, 9.427, 10.508], [6.181, 10.131, 4.6], [2.742, 6.767, 7.937], [3.522, 6.995, 1.134]]}}, "structure_relaxed_by_dft": {"cubic_cell_side_angstrom": 11.061, "positions_angstrom": {"Al": [[0.653, 1.52, 1.135], [9.638, 3.146, 10.382], [3.056, 9.672, 5.022]], "B": [[9.43, 2.968, 2.847], [2.135, 7.142, 5.264], [7.98, 1.765, 1.225], [8.031, 2.676, 8.127], [6.16, 0.683, 2.453], [4.17, 9.63, 0.871], [4.774, 0.807, 8.615], [0.621, 4.353, 1.185], [7.931, 7.657, 7.002], [1.759, 7.331, 3.038], [5.356, 2.963, 2.805]], "Ba": [[10.703, 5.149, 7.62], [0.756, 0.64, 8.158]], "O": [[3.06, 10.268, 1.299], [2.836, 6.652, 2.553], [1.03, 1.916, 5.646], [7.112, 8.714, 0.682], [6.407, 8.515, 4.599], [2.638, 10.349, 6.576], [0.99, 9.385, 10.73], [11.034, 3.19, 0.681], [1.233, 6.906, 4.253], [3.176, 7.973, 5.061], [5.457, 1.449, 9.582], [8.943, 4.248, 2.739], [4.693, 10.39, 5.239], [3.701, 1.618, 5.78], [5.733, 3.671, 10.952], [9.302, 2.693, 8.672], [7.721, 1.994, 6.971], [6.812, 6.958, 7.354], [0.533, 10.854, 1.673], [6.98, 3.394, 8.671], [6.879, 0.965, 1.327], [8.485, 8.265, 2.993], [9.653, 1.117, 5.358], [4.334, 6.809, 7.908], [2.18, 10.429, 3.774], [2.382, 7.17, 0.01], [10.035, 9.916, 9.546], [10.893, 0.859, 10.752], [7.343, 6.075, 3.826], [0.05, 5.573, 1.088], [6.208, 5.916, 9.745], [8.583, 8.349, 7.999], [4.257, 3.553, 2.293], [10.639, 2.689, 3.473], [7.439, 10.25, 9.607], [11.044, 7.027, 9.955], [2.162, 1.835, 1.897], [10.112, 3.716, 5.854], [4.41, 8.328, 1.238], [1.927, 6.59, 6.511], [6.462, 3.68, 3.138], [8.96, 10.831, 7.433], [2.577, 3.769, 6.745], [3.439, 0.96, 8.295], [7.04, 5.463, 1.264], [8.32, 2.383, 0.102], [1.284, 8.436, 2.37], [5.074, 10.24, 0.032], [2.033, 8.023, 8.67], [4.49, 5.813, 0.675], [9.561, 4.91, 10.16], [4.24, 3.644, 8.796], [8.471, 7.572, 5.726], [6.198, 10.495, 3.002], [9.519, 9.703, 0.983], [5.35, 0.075, 7.576], [9.115, 7.13, 0.672], [5.722, 8.394, 9.416], [1.426, 2.998, 8.987], [2.29, 5.398, 8.712], [1.82, 4.33, 1.781], [5.362, 1.612, 3.046], [8.779, 1.877, 2.362], [7.301, 10.947, 5.36], [2.533, 3.37, 4.132]], "Si": [[5.89, 5.254, 0.141], [2.664, 3.805, 8.397], [5.776, 7.003, 8.62], [7.697, 7.59, 4.259], [10.698, 10.291, 0.02], [1.332, 7.929, 10.137], [8.555, 8.474, 1.373], [1.783, 10.003, 2.298], [8.367, 0.709, 6.247], [2.495, 2.666, 5.567], [10.608, 2.43, 5.11], [5.606, 3.054, 9.468], [2.698, 3.199, 2.53], [3.925, 0.284, 6.715], [7.441, 4.89, 2.731], [8.699, 9.832, 8.676], [10.135, 6.153, 11.004], [6.357, 9.421, 10.498], [6.158, 10.115, 4.579], [2.733, 6.747, 7.93], [3.52, 6.985, 1.129]]}}, "run_times": ["melt and quench on the learned potential PET-MAD-S 1.6, 6 runs (97 to 103 atoms): 4,798 to 6,744 s each on 4 vCPUs (AMD EPYC).", "r²SCAN+rVV10 relaxation in VASP, 6 runs (97 to 103 atoms): 221 to 940 s each on 16 vCPUs (AMD EPYC, Intel Xeon).", "r²SCAN response to a field in VASP, 4 runs (97 to 103 atoms): 911 to 1,938 s each on 16 vCPUs (AMD EPYC, Intel Xeon).", "r²SCAN response to a field in VASP (again, by damped steps, as the Born charges had missed their sum rule), 2 runs (97 to 102 atoms): 969 to 1,931 s each on 16 vCPUs (AMD EPYC, Intel Xeon).", "r²SCAN+rVV10 force constants in VASP, 4 runs (97 to 103 atoms): 334 to 624 s each on 16 vCPUs (AMD EPYC, Intel Xeon).", "r²SCAN+rVV10 elastic constants in VASP, 6 runs (97 to 103 atoms): 726 to 1,153 s each on 16 vCPUs (AMD EPYC, Intel Xeon).", "HSE06 levels in VASP, 4 runs (97 to 103 atoms): 145 to 246 s each on 16 vCPUs (AMD EPYC, Intel Xeon).", "r²SCAN optical spectrum in VASP, 4 runs (97 to 103 atoms): 414 to 450 s each on 16 vCPUs (AMD EPYC, Intel Xeon)."]}